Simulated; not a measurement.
{"formula": "Ba3Sn2P4", "space_group": "C2/c", "property": "refractive index and optical absorption", "method": {"name": "r²SCAN+rVV10 by independent particles, moved to HSE06's gap, without excitons, local fields, phonons or spin–orbit coupling", "program": "dft", "known_error": "In our tests on 54 crystals with direct gaps over 1.2 eV, it missed the refractive index measured below the gap by 3% on average, while Abbe numbers were about a quarter too high, and absorption near the edge was often only half the measured."}, "notes": ["Coordinates of k are in the reciprocal axes of the conventional cell."], "caution": "Some of these results are doubtful; see the notes after them.", "values": {"refractive_index_at_long_wavelengths": 3.56, "electronic_permittivity": 12.7, "refractive_index_at_589_nm": 3.16, "refractive_index_at_589_nm_by_polarisation": {"at 7° from c": 3.22, "along b": 2.91, "nearly perpendicular to the bc plane": 3.47}, "birefringence_at_long_wavelengths": 0.759, "birefringence_at_589_nm": 0.556, "abbe_number": null, "onset_of_direct_absorption_at_1_per_μm_eV": 0.46, "onset_above_band_gap_eV": 0.02, "onset_of_direct_absorption_at_10_per_μm_eV": 1.6, "direct_absorption_at_589_nm_per_μm": 23, "efficiency_of_an_ideal_solar_cell_0.5_μm_thick_by_direct_absorption_percent": 11.4}, "structure": {"cell": {"a": 15.941, "b": 8.82, "c": 8.134, "beta": 91.07}, "sites": [["Ba", "4e", 0, 0.0179, 0.25], ["Ba", "8f", 0.1284, 0.4047, 0.8824], ["Sn", "8f", 0.1827, 0.1434, 0.5131], ["P", "8f", 0.0473, 0.2745, 0.5129], ["P", "8f", 0.2186, 0.0754, 0.8223]], "relaxed_in": "r²SCAN+rVV10", "starting_structure": "a calculated one from the Alexandria database"}, "ground_state": {"method": "r²SCAN+rVV10", "program": "dft", "energy_above_hull_meV_per_atom": 98, "magnetic_order": "none"}, "notes_on_the_results": {"notes": ["Every transition is moved up by 0.29 eV, which makes the least direct gap 0.46 eV, as in HSE06. The band gap in HSE06 is 0.44 eV, and without phonons nothing is absorbed between the two.", "The transition across r²SCAN+rVV10's least direct gap, at a point near k = (0.85, 0, −0.1), is weak: its Kane energy 2|p|²/m is 0.65 eV, as a mean over polarisations. The first transition at that point whose mean Kane energy is 1 eV or more lies 1.63 eV higher.", "Some polarisation reaches 1 per μm at 0.46 eV, and at 1.13 eV all of them do, a spread of 0.67 eV. The first polarisation lies along b and the last along a, 90° apart.", "Up to 7 eV, the mean ε₂, smoothed by 0.1 eV, has peaks of 3.9 at 0.6 eV and 10 at 4.2 eV.", "Light of 589 nm lies above the direct gap, so the index there is the real part of a complex one, which we haven't tested and which can change fast with the wavelength. The mean index doesn't rise from 656 nm to 486, where it is 3.34 and 3.14, so it has no Abbe number.", "Sunlight (AM1.5G) offers 66.8 mA/cm² above the band gap of 0.44 eV, of which a film 500 nm thick on a mirror, with no reflection at its front, absorbs 66.2. With only the radiative loss of a perfect absorber with that gap, a film's efficiency would be 11.4%. That is as uncertain as the absorption near the edge.", "The shift exceeds the gap that it corrects, so the strength of the absorption near the edge is uncertain.", "The onsets share the error of HSE06's gap. In our tests on 27 semiconductors to which it gave under 1 eV, HSE06 missed the measured gap by 0.2 eV on average.", "The remaining notes are on the crystal's structure and ground state.", "The crystal lies 98 meV per atom above another structure of this formula, a measured one (COD 2101314) in space group P2_1/c.", "In r²SCAN+rVV10, a gap as narrow as this crystal's is often half the real one, or less."]}, "run_times": {"this_property": ["HSE06 single point with band energies, 3 runs (18 atoms, 30 k-points): from 23 s (bands at 6 k-points) to 70 s (bands at 11 k-points) on 32 vCPUs (Intel Xeon), summing to 2.2 min.", "r²SCAN+rVV10 single point with independent-particle optics (18 atoms, 72 k-points, 36-point k-mesh for the optics, 207 bands, k·p interpolation between the k-points): 30 s on 16 vCPUs (Intel Xeon).", "r²SCAN+rVV10 single point with independent-particle optics (18 atoms, 72 k-points, 1 k-point for the optics, 54 empty bands): 22 s on 16 vCPUs (Intel Xeon).", "Together these used 84 vCPU-minutes."]}}